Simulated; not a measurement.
{"formula": "Tl2GaPaCl8", "space_group": "P2/m", "property": "refractive index and optical absorption", "method": {"name": "r²SCAN+rVV10 by independent particles, moved to HSE06's gap, without excitons, local fields, phonons or spin–orbit coupling", "program": "dft", "known_error": "In our tests on 54 crystals with direct gaps over 1.2 eV, it missed the refractive index measured below the gap by 3% on average, while Abbe numbers were about a quarter too high, and absorption near the edge was often only half the measured."}, "notes": ["If p, d or f levels of Tl and Pa form a band edge, spin–orbit coupling mixes them, which can brighten a weak or forbidden transition, though not one that parity forbids. r²SCAN+rVV10 misplaces the f levels of Pa, so the transitions from or to them are unreliable.", "The onsets share the error of HSE06's gap. In our three tests on gaps that end in an empty f level, HSE06 without spin–orbit coupling lay 0 to 1.1 eV above the measured optical gap.", "In our tests on five halides of Tl or Pb, HSE06's gap with the coupling was 0.4 to 1.0 eV narrower than the measured one.", "Coordinates of k are in the reciprocal axes of the conventional cell.", "The remaining notes are on the crystal's structure and ground state.", "Few compounds of Pa have been made, so a missing competing phase is likelier than usual.", "Where empty 5f levels set the gap, that in r²SCAN+rVV10 can be far narrower than a hybrid functional's, and we haven't tested it against measurement.", "With spin–orbit coupling a gap in r²SCAN+rVV10 is usually too narrow, so it needn't be nearer the real one than the gap without."], "caution": "Some of these results are doubtful; see the notes after them.", "values": {"refractive_index_at_long_wavelengths": 1.94, "electronic_permittivity": 3.75, "refractive_index_at_589_nm": 2.11, "refractive_index_at_589_nm_by_polarisation": {"at 34° from a": 1.93, "along b": 2.17, "at 33° from c": 2.2}, "birefringence_at_long_wavelengths": 0.173, "birefringence_at_589_nm": 0.263, "abbe_number": null, "onset_of_direct_absorption_at_1_per_μm_eV": 2.3, "onset_above_band_gap_eV": 0.36, "onset_of_direct_absorption_at_10_per_μm_eV": 2.39, "direct_absorption_at_589_nm_per_μm": 0.26, "efficiency_of_an_ideal_solar_cell_0.5_μm_thick_by_direct_absorption_percent": 12.9}, "structure": {"cell": {"a": 6.058, "b": 8.82, "c": 7.522, "beta": 89.24}, "sites": [["Tl", "2i", 0, 0.2319, 0], ["Ga", "1g", 0.5, 0, 0.5], ["Pa", "1h", 0.5, 0.5, 0.5], ["Cl", "2m", 0.2347, 0, 0.1988], ["Cl", "2n", 0.3013, 0.5, 0.204], ["Cl", "4o", 0.2484, 0.2885, 0.6176]], "relaxed_in": "r²SCAN+rVV10", "starting_structure": "a calculated one from the Alexandria database"}, "ground_state": {"method": "r²SCAN+rVV10", "program": "dft", "energy_above_hull_meV_per_atom": 143, "magnetic_order": "none"}, "notes_on_the_results": {"notes": ["Every transition is moved up by 0.95 eV, which makes the least direct gap 1.97 eV, as in HSE06. The band gap in HSE06 is 1.94 eV, and without phonons nothing is absorbed between the two.", "The transition across r²SCAN+rVV10's least direct gap, at the zone-boundary point k = (0, 0.5, 0), is forbidden or nearly so: its Kane energy 2|p|²/m is under 0.01 eV. No transition at that point up to 3.0 eV higher has a mean Kane energy of 1 eV.", "Direct absorption that is under 1 per μm, but can still matter in a thick piece, begins at the least direct gap of 1.97 eV.", "The polarisations' onsets lie close together: their spread, from where one reaches 1 per μm to where all do, is 0.05 eV.", "Up to 9 eV, the mean ε₂, smoothed by 0.1 eV, has 5 peaks, of which the lowest in energy and the most prominent are 1.3 at 2.4 eV, 1.4 at 2.9 eV, 2.7 at 5.3 eV and 6.2 at 7.8 eV.", "Light of 589 nm lies above the direct gap, so the index there is the real part of a complex one, which we haven't tested and which can change fast with the wavelength. The mean index doesn't rise from 656 nm to 486, where it is 2.05 and 1.83, so it has no Abbe number.", "Sunlight (AM1.5G) offers 15.9 mA/cm² above the band gap of 1.94 eV, of which a film 500 nm thick on a mirror, with no reflection at its front, absorbs 8.6. With only the radiative loss of a perfect absorber with that gap, a film's efficiency would be 12.9%.", "Spin–orbit coupling, which is left out, narrows the least direct gap by 0.17 eV, and may move the onsets by as much. The absorption at 589 nm could then be much stronger.", "The remaining notes are on the crystal's structure and ground state.", "The crystal's strongest bonds, judged by their lengths, formed chains before its relaxation, and now form a three-dimensional network."]}, "run_times": {"this_property": ["HSE06 single point with band energies (12 atoms, 40 k-points, bands at 5 k-points): 70 s on 32 vCPUs (AMD EPYC).", "r²SCAN+rVV10 single point with independent-particle optics (12 atoms, 48 k-points, 24-point k-mesh for the optics, 136 bands, k·p interpolation between the k-points): 41 s on 4 vCPUs (AMD EPYC).", "r²SCAN+rVV10 single point with independent-particle optics (12 atoms, 48 k-points, 1 k-point for the optics, 33 empty bands): 25 s on 4 vCPUs (AMD EPYC).", "Together these used 42 vCPU-minutes."]}}